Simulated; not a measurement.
{"formula": "MnV2O4", "space_group": "Fd-3m", "property": "relaxed structure and ground state", "method": {"name": "BEEF-vdW", "program": "VASP 6.6.1", "in_general": "The crystal is relaxed with density functional theory in VASP, a plane-wave PAW code, using BEEF-vdW, a nonlocal van der Waals functional that was trained on molecules, solids and surfaces, with spin. DFT starts from a learned potential's guess (PET-MAD or PET-OMat) where that lies near the starting structure, and from the starting structure too where the guess goes far. A few collinear magnetic orders are tried wherever a moment survives, and the relaxation keeps the starting symmetry unless such an order lowers it. All this is at 0 K, for perfectly ordered crystals, without zero-point energy, spin–orbit coupling or a Hubbard U. VASP gives the energies, forces and stresses, and our own optimiser moves the atoms and the cell, with the stress corrected for the finite cutoff.", "caveats": ["The ground state's runs didn't search the filling of the open d or f shell, so a state of lower energy, perhaps with a gap, may have been missed."]}, "structure": {"origin_choice": 2, "cell": {"a": 8.546}, "sites": [["Mn", "8a", 0.125, 0.125, 0.125], ["V", "16d", 0.5, 0.5, 0.5], ["O", "32e", 0.2619, 0.2619, 0.2619]], "relaxed_in": "BEEF-vdW", "starting_structure": "a measured one from the Crystallography Open Database", "before_relaxation": {"space_group": "Fd-3m", "origin_choice": 2, "cell": {"a": 8.52}, "sites": [["Mn", "8a", 0.125, 0.125, 0.125], ["V", "16d", 0.5, 0.5, 0.5], ["O", "32e", 0.2633, 0.2633, 0.2633]]}}, "values": {"volume_Å3_per_atom": 11.14, "density_g_per_cm3": 4.7, "formation_energy_eV_per_atom": -2.11, "band_gap_eV": 0.0, "magnetic_order": "ferrimagnetic", "net_spin_moment_μB_per_formula_unit": 1.0, "largest_atomic_spin_moment_μB": 3.83}, "measured": ["Measured at an unlisted temperature: a = 8.520 Å (Comptes Rendus Hebdomadaires des Seances de l'Academie des Sciences 255, 2244, 1962; COD 9014940). The relaxed volume is 0.9% larger. In the measured cell, the relaxed fractional coordinates put every atom within 0.03 Å of its measured place."], "notes_on_the_results": {"notes": ["Relaxed MnV₂O₄: space group Fd-3m, 14 atoms in the primitive cell, 11.14 Å³ per atom, 4.70 g/cm³", "Neighbours: Mn has 4 O at 2.03 Å [MnO₄ tetrahedron]. V has 6 O at 2.04 Å [VO₆ octahedron, angles 84 to 96°]. O has 1 Mn at 2.03 Å and 3 V at 2.04 Å. The shortest V–V distance is 3.02 Å, Mn–V 3.54 Å and Mn–Mn 3.70 Å.", "Formation energy: −2.110 eV per atom, from α-Mn (space group I-43m, taken as ferrimagnetic, unlike the real metal), bcc V (space group Im-3m) and O₂ molecules.", "Magnetism: ferrimagnetic, with a net moment of 1.00 μB per formula unit (μ₀M = 0.149 T). Spins are parallel out to 3.02 Å, and opposed in all of the Mn–V pairs at 3.54 Å and in none of the Mn–Mn pairs at 3.70 Å. The moments within atomic spheres, whose radii are about 0.4 of each atom's shortest bond and so grow with it, are Mn 3.83, V −1.46, O 0.04 μB.", "This is the lowest state found from 19 collinear starts. On the structure relaxed from parallel spins, rougher runs with fewer k-points give the states these energies in meV per Mn or V atom, by the share of pairs that are opposed: this order (none of V–V at 3.04 Å, all of Mn–V at 3.56 Å and none of Mn–Mn at 3.72 Å), −71; half of V–V at 3.04 Å, 3/4 of Mn–V at 3.56 Å and none of Mn–Mn at 3.72 Å, −50; 2/3 of V–V at 3.04 Å, half of Mn–V at 3.56 Å and none of Mn–Mn at 3.72 Å, −42; parallel, 0. With each relaxed and with the full k-points, this state lies 75 meV per Mn or V atom below parallel spins. The list leaves out further states, from −41 up.", "The V ions lie on a symmetry axis with their d level partly filled. Uniform strains that split it led to no clearly lower state, but no run started from a Jahn–Teller distortion that alternates from ion to ion. So BEEF-vdW could have missed a gap that needs such a distortion, or an order of the orbitals or charges.", "Band gap (BEEF-vdW): none, or under 0.05 eV, as the valence and conduction bands touch or nearly do. The density of states at the Fermi level, averaged over about 0.1 eV, is 0.60 per eV per atom. Its spin polarisation is 100%, in favour of the minority spin. It is a half-metal: the majority spin has a gap of 1.27 eV, with the Fermi level 0.86 eV above the gap's lower edge."]}, "run_times": {"this_calculation": ["VASP, BEEF-vdW single point, 27 runs (14 atoms, spin-polarised): from 49 s to 4.9 min (both of those: 4×4×4 k-mesh, light settings) on 16 vCPUs, summing to 56 min.", "VASP, BEEF-vdW single point, 3 runs (28 atoms, spin-polarised, light settings): from 2.6 min (54 k-points) to 8.4 min (64 k-points) on 32 vCPUs, summing to 15 min.", "The learned potential PET-OMat, finite-difference Hessian to precondition DFT's relaxation, 2 runs (14 atoms): 9 to 15 s each on 4 vCPUs (Intel Xeon).", "VASP, BEEF-vdW relaxation, 2 runs (14 atoms, 5×5×5 k-mesh, spin-polarised): 4.7 min (3 steps) and 5.1 min (4 steps) on 16 vCPUs.", "VASP, BEEF-vdW single point with band energies (14 atoms, 7×7×7 k-mesh, bands at 49 k-points, spin-polarised): 5.3 min on 16 vCPUs (Intel Xeon).", "Together these used 27 vCPU-hours."]}}